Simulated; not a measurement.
{"formula": "TiTaSnC", "space_group": "P-6m2", "property": "Mössbauer parameters", "of": {"nucleus": "119Sn"}, "method": {"name": "r²SCAN", "program": "dft", "known_error": "In our tests its isomer shifts missed 27 measured ones by 0.12 mm/s on average, and its splittings were typically a quarter off, and too large for tin(II)."}, "notes": ["The parameters are for atoms at rest. Velocities are for the γ ray of 23.87 keV. The splitting has the sign of eQVzz, for the excited level's tabulated quadrupole moment Q of −132 mb (Stone, IAEA, INDC(NDS)-0833, 2021). A site's number counts its element's sites in the structure's order.", "The isomer shift is against CaSnO₃ or SnO₂, from the density at the nucleus by a straight line that is fitted to the measured shifts of 27 sites. How well it ranks similar crystals hasn't been tested.", "Spin–orbit coupling is left out, which can move the gradients at and beside Ta and Sn. In our tests it moved some heavy elements' by next to nothing, and Bi's in Bi₂Se₃ by over half.", "The remaining notes are on the crystal's structure and ground state.", "r²SCAN puts grey tin, the reference for Sn, about 0.1 eV per atom too far below white tin, the metal (against the real difference in Mehl et al., arXiv:2010.07168). So a metal's formation energy can be about 0.1 eV too high for each Sn atom, as our fit to measured intermetallics also finds, with a wide scatter. That changes its energy above the hull only where elemental Sn is a competing phase."], "values": {"sites": {"Sn1": {"isomer_shift_mm_per_s": 1.87, "quadrupole_splitting_mm_per_s": 1.9, "Vzz_1e21_V_per_m2": -23.0, "asymmetry": 0, "Vzz_axis": "along c"}, "Sn2": {"isomer_shift_mm_per_s": 2.02, "quadrupole_splitting_mm_per_s": 2.37, "Vzz_1e21_V_per_m2": -28.6, "asymmetry": 0, "Vzz_axis": "along c"}}, "mean_isomer_shift_mm_per_s": 1.95}, "structure": {"cell": {"a": 3.168, "c": 13.929}, "sites": [["Ti", "2g", 0, 0, 0.3342], ["Ta", "2h", "1/3", "2/3", 0.167], ["Sn", "1a", 0, 0, 0], ["Sn", "1d", "1/3", "2/3", 0.5], ["C", "2i", "2/3", "1/3", 0.2548]], "relaxed_in": "r²SCAN", "starting_structure": "a calculated one from the Open Quantum Materials Database"}, "ground_state": {"method": "r²SCAN", "program": "dft", "energy_above_hull_meV_per_atom": 58, "magnetic_order": "none"}, "notes_on_the_results": {"notes": ["By Löwdin's projections, Sn1's valence shell holds 1.36 s and 2.84 p electrons, of which the p orbital along the axis of Vzz holds 1.16 electrons, and the two across it 0.84 each on average; Sn2's valence shell holds 1.45 s and 2.93 p electrons, of which the p orbital along the axis of Vzz holds 1.25 electrons, and the two across it 0.84 each on average. These counts move charge from anions to cations, so they compare only between sites with like neighbours, and to about 0.03 electron. In our tests such counts followed large changes of a gradient, but not always those of about 10%. In a few test crystals an s electron was worth about +3.6 mm/s of shift, and a p electron −0.4."]}, "run_times": {"this_property": ["r²SCAN single point with electric field gradients (8 atoms, 4,056 k-points): 21 s on 16 vCPUs (Intel Xeon).", "r²SCAN single point with electric field gradients (8 atoms, 2,000 k-points): 44 s on 4 vCPUs (Intel Xeon).", "r²SCAN single point (8 atoms, 1,024 k-points): 27 s on 4 vCPUs (AMD EPYC).", "Together these used 10 vCPU-minutes."]}}